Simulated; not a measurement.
{"formula": "C12H13ClO4", "space_group": "P-1", "property": "electric field gradients and quadrupole couplings", "method": {"name": "r²SCAN+rVV10", "program": "dft", "known_error": "In our tests on 74 crystals, 83 quadrupole couplings of various elements lay typically 10% from the measured ones, and within 25% four times in five, though small ones can be far off."}, "notes": ["The gradients are for atoms at rest. Vzz is the tensor's principal value of largest size. A coupling is the size of eQVzz/h, for the isotope's tabulated quadrupole moment Q (Stone, IAEA, INDC(NDS)-0833, 2021). A site's number counts its element's sites in the structure's order.", "Our tests had no ²H. Where water or a CH₃, NH₃ or NH₄ group turns, a measured coupling is an average, and can be far smaller.", "The remaining notes are on the crystal's structure and ground state.", "In a crystal of molecules, the gap in r²SCAN+rVV10 was typically 35 to 45% narrower than by G₀W₀ in our tests."], "caution": "Some of these results are doubtful; see the notes after them.", "values": {"sites": {"C1": {"Vzz_1e21_V_per_m2": 0.62, "asymmetry": 0.58}, "C2": {"Vzz_1e21_V_per_m2": 4.85, "asymmetry": 0.33}, "C3": {"Vzz_1e21_V_per_m2": -3.48, "asymmetry": 0.21}, "C4": {"Vzz_1e21_V_per_m2": -0.78, "asymmetry": 0.46}, "C5": {"Vzz_1e21_V_per_m2": -3.31, "asymmetry": 0.29}, "C6": {"Vzz_1e21_V_per_m2": -3.63, "asymmetry": 0.2}, "C7": {"Vzz_1e21_V_per_m2": 0.67, "asymmetry": 0.61}, "C8": {"Vzz_1e21_V_per_m2": -3.47, "asymmetry": 0.92}, "C9": {"Vzz_1e21_V_per_m2": 4.85, "asymmetry": 0.07}, "C10": {"Vzz_1e21_V_per_m2": 5.02, "asymmetry": 0.11}, "C11": {"Vzz_1e21_V_per_m2": 2.41, "asymmetry": 0.11}, "C12": {"Vzz_1e21_V_per_m2": 4.88, "asymmetry": 0.03}, "H1": {"Vzz_1e21_V_per_m2": 2.48, "asymmetry": 0.03, "isotope": "2H", "quadrupole_coupling_size_MHz": 0.171, "highest_NQR_line_MHz": 0.13}, "H2": {"Vzz_1e21_V_per_m2": 2.72, "asymmetry": 0.1, "isotope": "2H", "quadrupole_coupling_size_MHz": 0.188, "highest_NQR_line_MHz": 0.146}, "H3": {"Vzz_1e21_V_per_m2": 2.67, "asymmetry": 0.07, "isotope": "2H", "quadrupole_coupling_size_MHz": 0.185, "highest_NQR_line_MHz": 0.142}, "H4": {"Vzz_1e21_V_per_m2": 2.74, "asymmetry": 0.09, "isotope": "2H", "quadrupole_coupling_size_MHz": 0.189, "highest_NQR_line_MHz": 0.146}, "H5": {"Vzz_1e21_V_per_m2": 2.65, "asymmetry": 0.08, "isotope": "2H", "quadrupole_coupling_size_MHz": 0.183, "highest_NQR_line_MHz": 0.141}, "H6": {"Vzz_1e21_V_per_m2": 2.94, "asymmetry": 0.12, "isotope": "2H", "quadrupole_coupling_size_MHz": 0.203, "highest_NQR_line_MHz": 0.159}, "H7": {"Vzz_1e21_V_per_m2": 2.88, "asymmetry": 0.07, "isotope": "2H", "quadrupole_coupling_size_MHz": 0.199, "highest_NQR_line_MHz": 0.153}, "H8": {"Vzz_1e21_V_per_m2": 2.67, "asymmetry": 0.08, "isotope": "2H", "quadrupole_coupling_size_MHz": 0.185, "highest_NQR_line_MHz": 0.142}, "H9": {"Vzz_1e21_V_per_m2": 2.76, "asymmetry": 0.1, "isotope": "2H", "quadrupole_coupling_size_MHz": 0.191, "highest_NQR_line_MHz": 0.148}, "H10": {"Vzz_1e21_V_per_m2": 2.65, "asymmetry": 0.09, "isotope": "2H", "quadrupole_coupling_size_MHz": 0.183, "highest_NQR_line_MHz": 0.142}, "H11": {"Vzz_1e21_V_per_m2": 2.9, "asymmetry": 0.05, "isotope": "2H", "quadrupole_coupling_size_MHz": 0.201, "highest_NQR_line_MHz": 0.153}, "H12": {"Vzz_1e21_V_per_m2": 2.79, "asymmetry": 0.1, "isotope": "2H", "quadrupole_coupling_size_MHz": 0.193, "highest_NQR_line_MHz": 0.149}, "H13": {"Vzz_1e21_V_per_m2": 2.72, "asymmetry": 0.07, "isotope": "2H", "quadrupole_coupling_size_MHz": 0.188, "highest_NQR_line_MHz": 0.144}, "O1": {"Vzz_1e21_V_per_m2": 17.1, "asymmetry": 0.52, "isotope": "17O", "quadrupole_coupling_size_MHz": 10.6, "highest_NQR_line_MHz": 3.03}, "O2": {"Vzz_1e21_V_per_m2": -18.1, "asymmetry": 0.22, "isotope": "17O", "quadrupole_coupling_size_MHz": 11.2, "highest_NQR_line_MHz": 3.34}, "O3": {"Vzz_1e21_V_per_m2": -19.4, "asymmetry": 0.89, "isotope": "17O", "quadrupole_coupling_size_MHz": 12.0, "highest_NQR_line_MHz": 3.23}, "O4": {"Vzz_1e21_V_per_m2": 17.1, "asymmetry": 0.57, "isotope": "17O", "quadrupole_coupling_size_MHz": 10.6, "highest_NQR_line_MHz": 3.01}, "Cl": {"Vzz_1e21_V_per_m2": 33.8, "asymmetry": 0.11, "Vzz_axis": "towards a neighbouring C", "isotope": "35Cl", "quadrupole_coupling_size_MHz": 66.7, "highest_NQR_line_MHz": 33.4}}}, "structure": {"cell": {"a": 7.96, "b": 8.007, "c": 9.611, "alpha": 88.26, "beta": 83.85, "gamma": 67.91}, "sites": [["C", "2i", 0.0157, 0.3464, 0.3403], ["C", "2i", 0.0181, 0.7983, 0.5823], ["C", "2i", 0.0649, 0.6641, 0.2482], ["C", "2i", 0.0958, 0.3612, 0.7761], ["C", "2i", 0.1142, 0.522, 0.7348], ["C", "2i", 0.1757, 0.3769, 0.3612], ["C", "2i", 0.2019, 0.5322, 0.3143], ["C", "2i", 0.2423, 0.2211, 0.8425], ["C", "2i", 0.2424, 0.8472, 0.216], ["C", "2i", 0.2418, 0.6837, 0.8617], ["C", "2i", 0.3441, 0.0605, 0.7875], ["C", "2i", 0.4532, 0.2781, 0.4671], ["H", "2i", 0.0861, 0.1282, 0.4872], ["H", "2i", 0.1628, 0.6659, 0.9569], ["H", "2i", 0.1743, 0.8153, 0.8162], ["H", "2i", 0.2255, 0.9751, 0.1653], ["H", "2i", 0.2581, 0.856, 0.3267], ["H", "2i", 0.3246, 0.5527, 0.3314], ["H", "2i", 0.3179, 0.0262, 0.6859], ["H", "2i", 0.3617, 0.74, 0.1644], ["H", "2i", 0.3776, 0.6691, 0.8853], ["H", "2i", 0.4098, 0.3951, 0.5371], ["H", "2i", 0.4491, 0.9616, 0.842], ["H", "2i", 0.4683, 0.8426, 0.4786], ["H", "2i", 0.4629, 0.704, 0.6247], ["O", "2i", 0.0786, 0.8179, 0.2005], ["O", "2i", 0.1517, 0.8391, 0.5848], ["O", "2i", 0.2697, 0.5409, 0.7636], ["O", "2i", 0.2989, 0.2464, 0.4291], ["Cl", "2i", 0.2779, 0.278, 0.0099]], "relaxed_in": "r²SCAN+rVV10", "starting_structure": "a measured one from the Crystallography Open Database"}, "ground_state": {"method": "r²SCAN+rVV10", "program": "dft", "energy_above_hull_meV_per_atom": 295, "magnetic_order": "none"}, "notes_on_the_results": {"notes": ["By Löwdin's projections, Cl's p orbital along the axis of Vzz holds 1.30 electrons, and the two across it 1.94 each on average. These counts move charge from anions to cations, so they compare only between sites with like neighbours, and to about 0.03 electron. In our tests such counts followed large changes of a gradient, but not always those of about 10%.", "Where the asymmetry is near 1, Vzz's sign and axis say little.", "The remaining notes are on the crystal's structure and ground state.", "Its volume ends 6% smaller than in the measured structure from which it began. The calculation leaves out thermal and zero-point expansion."]}, "run_times": {"this_property": ["r²SCAN+rVV10 single point with electric field gradients (60 atoms, 80 k-points): 24 s on 16 vCPUs (AMD EPYC).", "r²SCAN+rVV10 single point (60 atoms, 80 k-points): 36 s on 16 vCPUs (AMD EPYC).", "Together these used 16 vCPU-minutes."]}}